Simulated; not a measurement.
{"formula": "CoO2", "space_group": "C2/m", "property": "effective masses", "method": {"name": "r²SCAN+U+rVV10 without spin–orbit coupling or phonons, as the bare bands' conductivity masses, averaged over each edge's carriers at 300 K", "program": "The DFT code and BoltzTraP2 26.3.1"}, "notes": ["The layers lie in the ab plane.", "A carrier's mass is the harmonic mean over directions.", "The distance to the next band is the least at one k-point, among the states within 0.1 eV of the edge.", "The moments are held in their order, which a real crystal may have lost at 300 K. Another order, even of nearly the same energy, can halve or double a heavy mass.", "These masses can depend strongly on the U, and with the same U two codes differed by a quarter in one of our tests. Real carriers in such a crystal may hop as small polarons, which are left out.", "The remaining notes are on the crystal's structure and ground state.", "In our tests on oxides, the gap in r²SCAN with a U missed measured ones by 0.5 eV on average, and was about as often too wide as too narrow.", "r²SCAN+U+rVV10 can choose the wrong magnetic order, or give one to a crystal that really has none."], "caution": "Some of these results are doubtful; see the notes after them.", "values": {"electron_mass_mₑ": 4.0, "electron_masses_by_direction_mₑ": {"along b": 2.2, "at 4° from a": 3.7, "at 4° from the normal to the ab plane": 24}, "electron_mass_within_layers_mₑ": 2.8, "electron_density_of_states_mass_mₑ": 8.4, "effective_density_of_conduction_states_at_300_K_per_cm3": 6.1e+20, "distance_to_the_next_conduction_band_of_its_spin_eV": 0.87, "hole_mass_mₑ": 2.0, "hole_masses_by_direction_mₑ": {"at 20° from the normal to the ab plane": 1.6, "along b": 2.3, "at 20° from a": 2.5}, "hole_mass_within_layers_mₑ": 2.3, "hole_density_of_states_mass_mₑ": 4.1, "effective_density_of_valence_states_at_300_K_per_cm3": 2.1e+20, "distance_to_the_next_valence_band_of_its_spin_eV": 0.14}, "structure": {"cell": {"a": 4.895, "b": 2.783, "c": 5.425, "beta": 126.36}, "sites": [["Co", "2a", 0, 0, 0], ["O", "4i", 0.4726, 0, 0.2129]], "relaxed_in": "r²SCAN+U+rVV10 (U = 2.3 eV on Co)", "starting_structure": "a calculated one from the Materials Project"}, "ground_state": {"method": "r²SCAN+U+rVV10", "program": "dft", "energy_above_hull_meV_per_atom": 200, "magnetic_order": "antiferromagnetic"}, "notes_on_the_results": {"notes": ["The magnetic cell is twice as large as the crystal's primitive cell. That folds the bands, so the next band can be the same one, brought from another wavevector.", "The remaining notes are on the crystal's structure and ground state.", "The crystal's relaxation moved far from the starting structure.", "The crystal's structure is within 0.1 Å of space group R-3m.", "Another structure of this formula, one from our own calculations in space group Pnnm, lies 85 meV per atom below the crystal.", "Another structure of this formula, in space group C2/m, lies 52 meV per atom below the crystal."], "on_the_method": {"known_error": "We have no test on magnets or on bands as narrow as its electrons', whose masses depend strongly on the functional and the U, and whose real carriers often hop as small polarons."}}, "run_times": {"this_property": ["r²SCAN+U+rVV10 single point with band energies, 6 runs (6 atoms, 768 k-points, spin-polarised): from 7 s (bands at 2 k-points) to 12 s (bands at 304 k-points) on 16 vCPUs (AMD EPYC), summing to 61 s.", "BoltzTraP2, band interpolation and Boltzmann transport (6 atoms, 8 bands, 789 irreducible k-points): 32 s on 4 vCPUs (Intel Xeon).", "Together these used 18 vCPU-minutes."]}}